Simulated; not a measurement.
{"formula": "LiPb2GaCl6", "space_group": "R3", "property": "band gap", "method": {"name": "HSE06, without phonons or spin–orbit coupling, but for the values that name the coupling", "program": "dft", "known_error": "In our tests on 56 compounds of Tl, Pb or Bi, HSE06 without spin–orbit coupling missed the measured gap by 0.5 eV on average, and was usually too wide."}, "notes": ["HSE06's band edges were sought on its k-mesh, at points where the ground state's bands lie at or near their edges, and where its own levels pointed to a narrower gap. So a place that symmetry doesn't fix is usually taken from those bands, and is only rough.", "The change that spin–orbit coupling makes to the gap is from HSE06 made self-consistent with it.", "If this is a halide perovskite, its gap with the coupling is far too narrow: in our tests by 0.5 eV with germanium, and in static cubic cells by 1.1 to 2.1 with tin and 1.5 with lead.", "Coordinates of k are in the reciprocal axes of the conventional cell."], "values": {"band_gap_eV": 3.72, "gap_type": "indirect", "valence_top_at": "zone-boundary point k = (0, 0, 1.5)", "conduction_bottom_at": "Γ", "least_direct_gap_eV": 3.88, "least_direct_gap_at": "near k = (0.52, −0.45, 1.03)", "band_gap_with_spin_orbit_eV": 2.82, "least_direct_gap_with_spin_orbit_eV": 3.06}, "structure": {"cell": {"a": 7.092, "c": 19.123}, "sites": [["Li", "3a", 0, 0, 0], ["Pb", "3a", 0, 0, 0.1989], ["Pb", "3a", 0, 0, 0.6886], ["Ga", "3a", 0, 0, 0.4912], ["Cl", "9b", 0.0065, 0.7156, 0.0906], ["Cl", "9b", 0.0398, 0.3478, 0.5995]], "relaxed_in": "r²SCAN+rVV10", "starting_structure": "a calculated one from the Alexandria database"}, "ground_state": {"method": "r²SCAN+rVV10", "program": "dft", "energy_above_hull_meV_per_atom": 118, "band_gap_eV": 3.2, "band_gap_with_spin_orbit_eV": 2.32, "magnetic_order": "none"}, "run_times": {"this_property": ["HSE06 single point with band energies, 2 runs (10 atoms): 15 s (16 k-points, bands at 3 k-points) and 26 s (25 k-points, bands at 5 k-points) on 16 vCPUs (Intel Xeon).", "HSE06+SOC single point with band energies (10 atoms, 16 k-points, bands at 3 k-points): 2.3 min on 16 vCPUs (Intel Xeon).", "Together these used 47 vCPU-minutes."]}}